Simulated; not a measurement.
{"formula": "NaH3Se2O6", "space_group": "P2_1/c", "property": "an insulator's optical gap, which is its quasiparticle gap less the exciton's binding", "method": {"name": "G₀W₀ with the Bethe–Salpeter equation, starting from the crystal as relaxed in r²SCAN", "program": "dft", "as_run": ["Optical gap by G₀W₀ and the Bethe–Salpeter equation, in the DFT code, from r²SCAN's states on its structure from r²SCAN. Spin–orbit coupling, phonons and the ions' screening are left out."], "by_quantity": ["optical gap: G₀W₀ and the Bethe–Salpeter equation, for the lowest exciton, which may be dark or indirect; estimated for the indirect exciton, with the direct one at 5.72 eV"], "in_general": "The lowest singlet exciton's binding energy is taken off G₀W₀'s gap from r²SCAN, which copper can make 1 eV too low. Spin–orbit coupling, phonons and the ions' screening are left out. The result missed 45 measured optical gaps above 3 eV by 0.4 eV on average, against HSE06's 0.8. It was 0.3 eV too high in d⁰ and f⁰ oxides under 5 eV, probably partly because our basis is incomplete, and averaged 0.3 too low above 5 eV. The DFT code calculates the quasiparticle levels and solves the equation. Our own scripts extrapolate both in k-points and basis, subtract the binding from the gap, and use the Wannier–Mott formula for an exciton that is too wide.", "caveats": ["No parameter was fitted to measurement, but r²SCAN is G₀W₀'s usual start here because it came nearest to measured gaps in tests, which may have included this crystal.", "In the real crystal, each H lies in one of two places at random. Here a third of them lie midway between those places, and the rest in one of them."]}, "notes": ["Optical gap by G₀W₀ and the Bethe–Salpeter equation, in the DFT code, from r²SCAN's states on its structure from r²SCAN. Spin–orbit coupling, phonons and the ions' screening are left out."], "caution": "Some of these results are doubtful; see the notes after them.", "values": {"optical_gap_by_G₀W₀_and_the_Bethe–Salpeter_equation_in_eV": "5.57 (estimated for the indirect exciton, with the direct one at 5.72 eV)", "energy_of_the_lowest_direct_exciton_by_G₀W₀_and_the_Bethe–Salpeter_equation_in_eV": 5.72, "excess_of_the_least_direct_gap_over_the_band_gap_by_G₀W₀_before_the_exciton_in_eV": 0.15, "binding_energy_of_the_exciton_that_the_optical_gap_counts_in_eV": 1.77, "band_gap_by_G₀W₀_before_the_exciton_in_eV": 7.34, "is_found_to_have_a_dark_or_weak_lowest_exciton_with_no_bright_line_within_0.4_eV_(counted_as_no_if_its_brightness_isn't_calculated)": false}, "structure": {"cell": {"a": 5.804, "b": 4.853, "c": 11.564, "beta": 118.19}, "sites": [["Na", "2a", 0, 0, 0], ["H", "2b", 0.5, 0, 0], ["H", "4e", 0.2774, 0.0424, 0.6653], ["Se", "4e", 0.3274, 0.6195, 0.832], ["O", "4e", 0.1463, 0.7089, 0.1936], ["O", "4e", 0.332, 0.6741, 0.4531], ["O", "4e", 0.3519, 0.2099, 0.6415]], "relaxed_in": "r²SCAN", "starting_structure": "a calculated one from the Materials Cloud three-dimensional crystals database, as copied in the data set Massive Atomic Diversity"}, "notes_on_the_results": {"notes": ["Band gap by G₀W₀: 7.34 eV, indirect, from the zone-boundary point k = (0, 0.5, 0.5) to a point near k = (0.5, 0.2, 0). The least direct gap is 7.49 eV, at a point near k = (0.5, 0.24, 0). Here k is in the reciprocal axes of the conventional cell.", "On r²SCAN's bands, all moved by one shift, the equation binds the lowest singlet exciton by 1.91 eV below the least direct gap, with an electronic permittivity of 2.59 in the random-phase approximation, after numerical corrections to the 1.78 and 1.78 eV that meshes of 32 and 64 k-points give. On G₀W₀'s own levels, by a run on a coarse mesh, that becomes 1.77 eV.", "Whether the lowest singlet is bright is not settled, since a finer mesh or more bands may change the order of the lowest levels.", "Optical gap: 5.57 eV, with a numerical error of about 0.12 eV. That is an estimate of the indirect exciton's energy. Only the direct exciton is calculated, which lies at 5.72 eV, and the indirect one is taken to be bound as strongly. A compact exciton gains less from an indirect gap, so the real edge may lie somewhat higher. Light makes an indirect exciton only with a phonon, so absorption begins weakly."], "on_the_method": {"caveats": ["Optical gap: 5.57 eV, with a numerical error of about 0.12 eV. That is an estimate of the indirect exciton's energy."], "uncertainty_of_the_calculation": {"optical gap": "0.12 eV"}}}, "run_times": {"this_calculation": ["G₀W₀@r²SCAN quasiparticle energies with their ground state, 4 runs (24 atoms): from 14 s (2 k-points, 732 bands, 100 eV screening cutoff) to 44 s (2 k-points, 1,462 bands, 165 eV screening cutoff) on 4 vCPUs (AMD EPYC), summing to 1.9 min.", "G₀W₀@r²SCAN quasiparticle energies with their ground state, 2 runs (24 atoms): 15 s (18 k-points, 732 bands, 100 eV screening cutoff) and 29 s (2 k-points, 2,813 bands, 260 eV screening cutoff) on 16 vCPUs (AMD EPYC).", "r²SCAN single point with band energies (24 atoms, 36 k-points, bands at 7 k-points): 10 s on 4 vCPUs (AMD EPYC).", "r²SCAN single point with band energies, 3 runs (24 atoms, 128 k-points): from 6 s (bands at 1 k-point) to 13 s (bands at 18 k-points) on 16 vCPUs, summing to 26 s.", "r²SCAN DFPT permittivity and Born charges with their ground state (24 atoms, 48 k-points): 74 s on 16 vCPUs (AMD EPYC).", "BSE@r²SCAN singlet and triplet excitons with their ground state and RPA screening, 5 runs (24 atoms): from 19 s (16 k-points, 20 valence and 12 conduction bands, 231 empty bands in the screening, 50 eV screening cutoff) to 9.7 min (64 k-points, 20 valence and 12 conduction bands, 231 empty bands in the screening, 50 eV screening cutoff) on 16 vCPUs, summing to 17 min.", "BSE@G₀W₀@r²SCAN singlet exciton with its quasiparticle energies and ground state (24 atoms, 32 k-points, 20 valence and 12 conduction bands, 652 empty bands in the screening, 100 eV screening cutoff): 39 min on 16 vCPUs (Intel Xeon).", "Together these used 16 vCPU-hours."]}}